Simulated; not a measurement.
{"formula": "LaZn2Ga4", "space_group": "Cmmm", "property": "plasma frequency and Fermi velocity", "method": {"name": "r²SCAN", "program": "The DFT code and BoltzTraP2 26.3.1", "known_error": "In our tests on 28 metals, its plasma frequencies missed the measured ones by 13% in the median and were mostly too high, most of all in the magnets Fe and FeSn, at 1.7 and 2.6 times the measured."}, "notes": ["BoltzTraP2 interpolated the bands from 4886 irreducible k-points. The sums over the Fermi surface are at 300 K, without spin–orbit coupling. The plasma frequency is Drude's, unscreened. All electrons are taken to have one mean free path λ, which isn't calculated. Correlations that make electrons heavier are left out."], "structure": {"cell": {"a": 4.645, "b": 12.542, "c": 4.592}, "sites": [["La", "2a", 0, 0, 0], ["Zn", "4j", 0, 0.4043, 0.5], ["Ga", "4i", 0, 0.3051, 0], ["Ga", "4j", 0, 0.1847, 0.5]], "relaxed_in": "r²SCAN", "starting_structure": "a calculated one from the Alexandria database"}, "values": {"plasma_frequency_eV": 6.09, "rms_fermi_velocity_1e5_m_per_s": 8.78, "resistivity_times_mean_free_path_1e-16_ohm_m2": 12.9, "lowest_plasma_frequency_eV": 3.71, "highest_plasma_frequency_eV": 7.14, "resistivity_times_mean_free_path_along_best_axis_1e-16_ohm_m2": 10.3, "resistivity_times_mean_free_path_along_worst_axis_1e-16_ohm_m2": 26.2}, "ground_state": {"method": "r²SCAN", "program": "dft", "energy_above_hull_meV_per_atom": 101, "magnetic_order": "none"}, "notes_on_the_results": {"notes": ["The plasma frequency is 7.14 eV along a, 6.82 along c and 3.71 along b, with a root mean square of 6.09. On their own k-mesh, these sums have 0.35 states per eV and atom at the Fermi level.", "The resistivity times λ is 10.3 × 10⁻¹⁶ Ω m² along c, 10.4 along a and 26.2 along b, with a harmonic mean of 12.9."]}, "run_times": {"this_property": ["r²SCAN single point with band energies (7 atoms, 420 k-points, bands at 106 k-points): 34 s on 4 vCPUs (Intel Xeon).", "r²SCAN single point with band energies, 9 runs (7 atoms, 420 k-points): from 6 s (bands at 268 k-points) to 41 s (bands at 1,782 k-points) on 16 vCPUs, summing to 2.6 min.", "BoltzTraP2, band interpolation and Boltzmann transport, 4 runs (7 atoms, 5 bands): from 7 s (106 irreducible k-points) to 22 s (1,782 irreducible k-points) on 4 vCPUs (AMD EPYC), summing to 49 s.", "BoltzTraP2, band interpolation and Boltzmann transport (7 atoms, 5 bands, 4,886 irreducible k-points): 76 s on 32 vCPUs (Intel Xeon).", "Together these used 88 vCPU-minutes."]}}